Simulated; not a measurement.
{"formula": "Pd9ZnIn2", "space_group": "P4/mmm", "property": "plasma frequency and Fermi velocity", "method": {"name": "r²SCAN", "program": "The DFT code and BoltzTraP2 26.3.1", "known_error": "In our tests on 28 metals, its plasma frequencies missed the measured ones by 13% in the median and were mostly too high, most of all in the magnets Fe and FeSn, at 1.7 and 2.6 times the measured."}, "notes": ["BoltzTraP2 interpolated the bands from 12903 irreducible k-points. The sums over the Fermi surface are at 300 K, without spin–orbit coupling. The plasma frequency is Drude's, unscreened. All electrons are taken to have one mean free path λ, which isn't calculated. Correlations that make electrons heavier are left out."], "values": {"plasma_frequency_eV": 5.0, "rms_fermi_velocity_1e5_m_per_s": 4.21, "resistivity_times_mean_free_path_1e-16_ohm_m2": 10.2, "lowest_plasma_frequency_eV": 4.88, "highest_plasma_frequency_eV": 5.07, "resistivity_times_mean_free_path_along_best_axis_1e-16_ohm_m2": 10.0, "resistivity_times_mean_free_path_along_worst_axis_1e-16_ohm_m2": 10.6}, "structure": {"cell": {"a": 3.981, "c": 11.735}, "sites": [["Pd", "1a", 0, 0, 0], ["Pd", "2e", 0, 0.5, 0.5], ["Pd", "2g", 0, 0, 0.329], ["Pd", "4i", 0, 0.5, 0.1579], ["Zn", "1c", 0.5, 0.5, 0], ["In", "2h", 0.5, 0.5, 0.3284]], "relaxed_in": "r²SCAN", "starting_structure": "a calculated one from the Alexandria database"}, "ground_state": {"method": "r²SCAN", "program": "dft", "energy_above_hull_meV_per_atom": 44, "magnetic_order": "none"}, "notes_on_the_results": {"notes": ["The plasma frequency is 5.07 eV in the ab plane and 4.88 along c, with a root mean square of 5.00. On their own k-mesh, these sums have 0.84 states per eV and atom at the Fermi level.", "The resistivity times λ is 10.0 × 10⁻¹⁶ Ω m² in the ab plane and 10.6 along c, with a harmonic mean of 10.2."]}, "run_times": {"this_property": ["r²SCAN single point with band energies (12 atoms, 256 k-points, bands at 50 k-points): 40 s on 4 vCPUs (Intel Xeon).", "r²SCAN single point with band energies, 34 runs (12 atoms, 256 k-points): from 9 s (bands at 126 k-points) to 59 s (bands at 807 k-points) on 16 vCPUs, summing to 16 min.", "BoltzTraP2, band interpolation and Boltzmann transport, 5 runs (12 atoms, 9 bands): from 7 s (50 irreducible k-points) to 33 s (1,734 irreducible k-points) on 4 vCPUs (AMD EPYC), summing to 68 s.", "BoltzTraP2, band interpolation and Boltzmann transport, 2 runs (12 atoms, 9 bands): 1.9 min (4,760 irreducible k-points) and 16 min (12,903 irreducible k-points) on 32 vCPUs (Intel Xeon).", "Together these used 14 vCPU-hours."]}}